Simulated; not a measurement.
{"material": "ReO₃ on CdSe(0001)", "family": "metallic compounds on III–V and II–VI semiconductors", "design": {"semiconductor": "CdSe", "face": "(0001)", "contact": "ReO3"}, "name": "ReO₃ on CdSe(0001)", "semiconductor": "CdSe", "semiconductor_face": "(0001)", "contact": "ReO3", "contact_structure": "relaxed from COD 1010031", "contact_space_group": "Pm-3m", "spin": "none, so any magnetic order is left out", "terminating_element": null, "segregated_element": null, "method": "Periodic cells of alternating semiconductor and contact, each with two interfaces and its own orientation of the contact, which takes the strain. The learned potential PET-MAD chose each cell's endings and arrangement. Our DFT code then relaxed all but the semiconductor's middle in r²SCAN (PAW, 480 eV). A barrier joins r²SCAN's Fermi level to the bulk's HSE06 band edges through the electrostatic potential in that middle, with spin–orbit coupling in the valence edge. It is the named face's, and the interface energy is the mean of that face's and the opposite one's. The interface energy is against the bulk semiconductor and the strained contact, whose strain energy is the learned potential's, at the chemical potentials given, which are in the middle of any range that is left free, and against the pure element for any added atoms. That with no reservoir has each cell at the potentials that favour it least, of those that the two crystals allow. A relaxation has settled once its forces are under 0.12 eV/Å and the next step promises under 0.03 eV, or once they are under 0.35 eV/Å and two steps have gained under 0.03 eV.", "check_against_measurements": {"summary": "This method failed its comparison with measurements on such contacts. Against 47 published barriers of cleanly laid contacts on III–V crystals, nearly all pure metals and two on an antimony-covered face, it was 0.30 eV off (root mean square), and 0.19 eV too low on average. The difference between two contacts on one crystal was 0.22 eV off, which is worse than the 0.17 eV of predicting none, though the difference between two semiconductors under one metal did beat that. These compounds, the ordered alloys and interface energies are unchecked. So these values are this method's, and aren't known to be a real contact's.", "properties": {}}, "notes": ["on this polar face the barrier is rough, as the potential's slope in the semiconductor's middle is followed in a straight line to the face", "every interface is clean and at 0 K; the search lets the outer 3 to 4 Å of each crystal mix, which for a reactive metal can take up most or all of the contact, as that may be only 11 Å thick", "the search is short and can miss the lowest arrangement, and the barriers have no image lowering or band bending", "the k-mesh is shifted to leave out the zone's centre, so states at a band's very edge aren't sampled; a negative barrier means that the Fermi level lies in the band, and its size is rough", "VASP supplied the band edges' small steps from the k-mesh to the true extrema, and the spin–orbit shift", "the search could add or remove outer atoms, so the element that meets the contact needn't be the one that usually ends this face", "the comparison with measurements above has no II–VI crystal; in a separate one, electron barriers on ZnS, ZnTe and CdTe were nearly 0.4 eV too low"], "electron_barrier_eV": 0.41, "hole_barrier_eV": 1.0, "hse06_band_gap_eV": 1.41, "interface_energy_J_per_m2": 0.16, "interface_energy_with_no_reservoir_J_per_m2": 1.29, "values_are": "means over the cells", "cells_without_a_result": 0, "barrier_standard_error_eV": 0.1, "barrier_standard_error_is": "from these cells' scatter", "chemical_potentials_against_the_elements_eV": {"Cd": -0.76, "Se": -0.76, "Re": -3.53, "O": -1.18}, "cells": [{"contact_face": "(110)", "contact_strains_percent": [2.6, 0.5], "area_angstrom2": 81.8, "formula": "Cd41O66Re20Se35", "electron_barrier_eV": 0.16, "hole_barrier_eV": 1.25, "interface_energy_J_per_m2": 0.18, "rough_electron_barrier_at_the_opposite_face_eV": 0.43, "k_mesh": [4, 4, 1], "largest_force_eV_per_angstrom": 0.062, "relaxation_settled": true, "thickest_mixed_layer_angstrom": 1.2, "contact_atoms": 86, "contact_atoms_over_3.6_angstrom_from_the_semiconductors": 51, "structure_from_the_learned_potential": {"lattice_angstrom": [[0.0, 7.528, 0.0], [-10.865, -3.764, 0.0], [1.684, 0.401, 40.22]], "species": ["O", "O", "O", "O", "O", "O", "O", "O", "O", "Re", "Re", "Re", "Re", "O", "O", "O", "O", "O", "O", "O", "O", "O", "O", "O", "Cd", "Cd", "Cd", "Cd", "Cd", "Se", "Se", "Se", "Se", "Se", "Cd", "Cd", "Cd", "Cd", "Cd", "Se", "Se", "Se", "Se", "Se", "Cd", "Cd", "Cd", "Cd", "Cd", "Se", "Se", "Se", "Se", "Se", "Cd", "Cd", "Cd", "Cd", "Cd", "Se", "Se", "Se", "Se", "Se", "Cd", "Cd", "Cd", "Cd", "Cd", "Se", "Se", "Se", "Se", "Se", "Cd", "Cd", "Cd", "Cd", "Cd", "Se", "Se", "Se", "Se", "Se", "Cd", "Cd", "Cd", "Cd", "Cd", "Se", "Se", "Se", "Se", "Se", "Cd", "Cd", "Cd", "Cd", "Cd", "O", "O", "O", "O", "O", "O", "O", "Cd", "O", "Re", "Re", "Re", "Re", "O", "O", "O", "O", "O", "O", "O", "O", "O", "O", "O", "O", "O", "O", "Re", "Re", "Re", "Re", "O", "O", "O", "O", "O", "O", "O", "O", "O", "O", "O", "O", "Re", "Re", "Re", "Re", "O", "O", "O", "O", "O", "O", "O", "O", "O", "O", "O", "O", "Re", "Re", "Re", "Re"], "cartesian_positions_angstrom": [[-4.578, 2.044, -14.934], [-1.927, 5.8, -14.96], [-4.593, 5.568, -14.937], [-1.886, 1.802, -14.897], [-10.033, -2.022, -14.935], [-7.299, -1.995, -14.902], [-10.069, 2.076, -14.878], [-7.306, 2.049, -14.883], [-8.7, 0.02, -13.918], [-8.69, 1.882, -13.611], [-8.681, -1.846, -13.641], [-3.255, 5.698, -13.579], [-3.251, 1.934, -13.555], [-3.488, 0.05, -13.553], [-3.015, 3.813, -13.544], [-8.667, 3.784, -13.324], [-4.627, 2.112, -12.339], [-1.886, 5.879, -12.355], [-10.028, -1.602, -12.303], [-7.367, -1.583, -12.273], [-10.006, 1.61, -12.26], [-7.373, 1.599, -12.265], [-4.605, 5.527, -12.337], [-1.921, 1.76, -12.298], [-6.067, 3.835, -11.925], [-0.448, 0.07, -11.921], [-5.64, 0.051, -12.008], [-0.878, 3.822, -12.005], [-8.7, -0.018, -11.148], [-4.381, -0.0, -9.52], [-2.148, 3.769, -9.524], [-6.474, 3.751, -9.32], [-0.053, -0.012, -9.314], [-8.7, -0.025, -8.677], [-11.063, -1.301, -8.377], [-6.337, -1.302, -8.379], [-8.696, 2.636, -8.414], [-2.239, 6.201, -8.474], [-4.287, 2.435, -8.476], [-10.865, -1.255, -5.757], [-6.519, -1.255, -5.757], [-8.692, 2.509, -5.757], [-2.173, 6.273, -5.757], [-4.346, 2.509, -5.757], [-8.692, 0.0, -4.877], [-4.346, 0.0, -4.877], [-6.519, 3.764, -4.877], [0.0, 0.0, -4.877], [-2.173, 3.764, -4.877], [-8.692, 0.0, -2.212], [-4.346, 0.0, -2.212], [-6.519, 3.764, -2.212], [0.0, 0.0, -2.212], [-2.173, 3.764, -2.212], [-10.865, -1.255, -1.332], [-6.519, -1.255, -1.332], [-8.692, 2.509, -1.332], [-2.173, 6.273, -1.332], [-4.346, 2.509, -1.332], [-10.865, -1.255, 1.332], [-6.519, -1.255, 1.332], [-8.692, 2.509, 1.332], [-2.173, 6.273, 1.332], [-4.346, 2.509, 1.332], [-8.692, 0.0, 2.212], [-4.346, 0.0, 2.212], [-6.519, 3.764, 2.212], [0.0, 0.0, 2.212], [-2.173, 3.764, 2.212], [-8.692, 0.0, 4.877], [-4.346, 0.0, 4.877], [-6.519, 3.764, 4.877], [0.0, 0.0, 4.877], [-2.173, 3.764, 4.877], [-10.865, -1.255, 5.757], [-6.519, -1.255, 5.757], [-8.692, 2.509, 5.757], [-2.173, 6.273, 5.757], [-4.346, 2.509, 5.757], [-10.867, -1.266, 8.416], [-6.527, -1.253, 8.442], [-8.691, 2.499, 8.415], [-2.154, 6.283, 8.442], [-4.35, 2.502, 8.387], [-8.717, 0.003, 9.305], [-4.341, 0.015, 9.286], [-2.184, 3.747, 9.248], [-10.831, 3.771, 9.324], [-6.515, 3.742, 9.27], [-8.805, -0.021, 11.969], [-2.273, 3.708, 11.901], [-4.342, 0.048, 11.96], [-10.723, 3.746, 11.995], [-6.386, 3.678, 11.917], [-2.128, 6.262, 12.413], [-6.555, -1.298, 12.386], [-0.156, 2.467, 12.825], [-8.506, 2.476, 12.844], [-4.28, 2.44, 13.171], [-1.812, 6.16, 14.625], [-6.806, -1.381, 14.609], [-2.682, 2.134, 14.797], [-5.773, 2.322, 14.838], [-0.107, 2.698, 15.023], [-8.423, 2.006, 15.01], [-7.127, 4.18, 16.224], [-9.674, 0.447, 15.776], [-1.787, 4.264, 16.31], [-1.625, 2.403, 16.182], [-6.987, -1.499, 16.34], [-1.57, 6.181, 16.351], [-6.914, 2.276, 16.177], [-1.327, 0.475, 16.354], [-6.848, 0.398, 16.414], [0.084, 5.854, 17.091], [-8.649, -1.315, 17.094], [-5.586, -1.622, 17.443], [-2.978, -1.255, 17.441], [-0.3, 2.488, 17.604], [-5.591, 2.439, 17.492], [-2.979, 2.236, 17.464], [-8.257, 2.28, 17.596], [-9.634, 0.444, 18.882], [-4.121, 4.221, 18.833], [-9.772, -3.32, 18.68], [-4.44, 0.433, 18.813], [-9.617, 2.336, 18.839], [-4.284, -1.437, 18.885], [-9.791, -1.44, 18.84], [-4.279, 2.326, 18.822], [-8.395, 2.449, 20.181], [-2.918, 6.212, 20.102], [-8.301, -1.544, 19.987], [-2.895, 2.206, 20.088], [-0.252, 6.086, 19.976], [-5.634, -1.542, 20.122], [-0.151, 2.312, 20.179], [-5.641, 2.425, 20.12], [-1.656, 4.202, 21.327], [-6.999, 4.212, 21.556], [-1.448, 0.432, 21.46], [-7.009, 0.443, 21.268], [-1.542, 6.085, 21.385], [-7.017, -1.436, 21.407], [-1.579, 2.313, 21.428], [-6.979, 2.327, 21.448], [-0.163, 5.951, 22.638], [-5.664, -1.334, 22.716], [-0.254, 2.448, 22.745], [-5.639, 2.212, 22.726], [-2.902, 6.141, 22.69], [-8.401, -1.342, 22.656], [-2.939, 2.254, 22.688], [-8.317, 2.218, 22.754], [-4.286, 4.199, 23.864], [-9.745, -3.33, 23.838], [-4.261, 0.435, 24.156], [-9.701, 0.434, 24.182], [-4.265, -1.453, 23.986], [-9.74, -1.452, 24.004], [-4.267, 2.326, 24.021], [-9.723, 2.321, 24.001]]}, "structure_relaxed_in_r2scan": {"lattice_angstrom": [[0.0, 7.528, 0.0], [-10.865, -3.764, 0.0], [1.687, 0.413, 40.25]], "species": ["O", "O", "O", "O", "O", "O", "O", "O", "O", "Re", "Re", "Re", "Re", "O", "O", "O", "O", "O", "O", "O", "O", "O", "O", "O", "Cd", "Cd", "Cd", "Cd", "Cd", "Se", "Se", "Se", "Se", "Se", "Cd", "Cd", "Cd", "Cd", "Cd", "Se", "Se", "Se", "Se", "Se", "Cd", "Cd", "Cd", "Cd", "Cd", "Se", "Se", "Se", "Se", "Se", "Cd", "Cd", "Cd", "Cd", "Cd", "Se", "Se", "Se", "Se", "Se", "Cd", "Cd", "Cd", "Cd", "Cd", "Se", "Se", "Se", "Se", "Se", "Cd", "Cd", "Cd", "Cd", "Cd", "Se", "Se", "Se", "Se", "Se", "Cd", "Cd", "Cd", "Cd", "Cd", "Se", "Se", "Se", "Se", "Se", "Cd", "Cd", "Cd", "Cd", "Cd", "O", "O", "O", "O", "O", "O", "O", "Cd", "O", "Re", "Re", "Re", "Re", "O", "O", "O", "O", "O", "O", "O", "O", "O", "O", "O", "O", "O", "O", "Re", "Re", "Re", "Re", "O", "O", "O", "O", "O", "O", "O", "O", "O", "O", "O", "O", "Re", "Re", "Re", "Re", "O", "O", "O", "O", "O", "O", "O", "O", "O", "O", "O", "O", "Re", "Re", "Re", "Re"], "cartesian_positions_angstrom": [[-4.581, 2.014, -14.948], [-1.933, 5.774, -14.976], [-4.588, 5.585, -14.958], [-1.905, 1.823, -14.912], [-10.035, -2.011, -14.936], [-7.305, -1.99, -14.926], [-10.06, 2.048, -14.882], [-7.304, 2.031, -14.891], [-8.699, 0.011, -13.906], [-8.69, 1.877, -13.632], [-8.673, -1.863, -13.684], [-3.261, 5.695, -13.603], [-3.245, 1.93, -13.564], [-3.463, 0.047, -13.556], [-3.044, 3.811, -13.555], [-8.665, 3.78, -13.353], [-4.638, 2.104, -12.363], [-1.867, 5.867, -12.386], [-10.026, -1.623, -12.314], [-7.364, -1.599, -12.3], [-10.002, 1.63, -12.266], [-7.374, 1.605, -12.284], [-4.609, 5.531, -12.352], [-1.909, 1.767, -12.312], [-6.076, 3.836, -11.946], [-0.418, 0.061, -11.949], [-5.635, 0.044, -11.996], [-0.88, 3.82, -12.008], [-8.715, -0.048, -11.189], [-4.379, 0.007, -9.506], [-2.147, 3.773, -9.508], [-6.474, 3.762, -9.325], [-0.053, 0.002, -9.317], [-8.695, -0.011, -8.705], [-11.049, -1.29, -8.38], [-6.345, -1.293, -8.38], [-8.699, 2.645, -8.423], [-2.226, 6.209, -8.476], [-4.295, 2.447, -8.477], [-10.865, -1.255, -5.757], [-6.519, -1.255, -5.757], [-8.692, 2.509, -5.757], [-2.173, 6.273, -5.757], [-4.346, 2.509, -5.757], [-8.692, 0.0, -4.877], [-4.346, 0.0, -4.877], [-6.519, 3.764, -4.877], [0.0, 0.0, -4.877], [-2.173, 3.764, -4.877], [-8.692, 0.0, -2.212], [-4.346, 0.0, -2.212], [-6.519, 3.764, -2.212], [0.0, 0.0, -2.212], [-2.173, 3.764, -2.212], [-10.865, -1.255, -1.332], [-6.519, -1.255, -1.332], [-8.692, 2.509, -1.332], [-2.173, 6.273, -1.332], [-4.346, 2.509, -1.332], [-10.865, -1.255, 1.332], [-6.519, -1.255, 1.332], [-8.692, 2.509, 1.332], [-2.173, 6.273, 1.332], [-4.346, 2.509, 1.332], [-8.692, 0.0, 2.212], [-4.346, 0.0, 2.212], [-6.519, 3.764, 2.212], [0.0, 0.0, 2.212], [-2.173, 3.764, 2.212], [-8.692, 0.0, 4.877], [-4.346, 0.0, 4.877], [-6.519, 3.764, 4.877], [0.0, 0.0, 4.877], [-2.173, 3.764, 4.877], [-10.865, -1.255, 5.757], [-6.519, -1.255, 5.757], [-8.692, 2.509, 5.757], [-2.173, 6.273, 5.757], [-4.346, 2.509, 5.757], [-10.873, -1.264, 8.411], [-6.529, -1.251, 8.442], [-8.687, 2.503, 8.411], [-2.151, 6.284, 8.442], [-4.351, 2.506, 8.389], [-8.725, 0.006, 9.297], [-4.341, 0.018, 9.28], [-2.186, 3.748, 9.257], [-10.825, 3.774, 9.32], [-6.515, 3.743, 9.279], [-8.806, -0.003, 11.962], [-2.254, 3.697, 11.908], [-4.34, 0.032, 11.956], [-10.732, 3.754, 11.992], [-6.397, 3.682, 11.925], [-2.123, 6.249, 12.413], [-6.566, -1.288, 12.392], [-0.128, 2.469, 12.866], [-8.53, 2.494, 12.874], [-4.28, 2.43, 13.154], [-1.808, 6.168, 14.633], [-6.831, -1.393, 14.611], [-2.656, 2.148, 14.796], [-5.77, 2.272, 14.841], [-0.085, 2.72, 15.04], [-8.436, 2.011, 15.019], [-7.07, 4.16, 16.201], [-9.673, 0.458, 15.838], [-1.78, 4.276, 16.299], [-1.637, 2.43, 16.201], [-6.987, -1.519, 16.343], [-1.578, 6.204, 16.357], [-6.906, 2.257, 16.184], [-1.367, 0.49, 16.357], [-6.9, 0.383, 16.406], [0.039, 5.909, 17.138], [-8.6, -1.41, 17.159], [-5.562, -1.58, 17.413], [-2.999, -1.286, 17.427], [-0.295, 2.474, 17.584], [-5.609, 2.397, 17.502], [-2.978, 2.269, 17.471], [-8.261, 2.299, 17.576], [-9.635, 0.44, 18.839], [-4.181, 4.218, 18.86], [-9.767, -3.329, 18.743], [-4.396, 0.44, 18.849], [-9.601, 2.327, 18.856], [-4.291, -1.435, 18.906], [-9.792, -1.45, 18.854], [-4.29, 2.328, 18.847], [-8.385, 2.406, 20.18], [-2.918, 6.17, 20.092], [-8.329, -1.509, 20.02], [-2.901, 2.252, 20.099], [-0.231, 6.063, 19.993], [-5.648, -1.504, 20.106], [-0.166, 2.331, 20.165], [-5.642, 2.388, 20.138], [-1.632, 4.204, 21.364], [-6.998, 4.213, 21.512], [-1.476, 0.435, 21.422], [-7.007, 0.445, 21.345], [-1.52, 6.083, 21.387], [-7.035, -1.434, 21.43], [-1.586, 2.315, 21.432], [-6.971, 2.33, 21.476], [-0.161, 5.996, 22.642], [-5.657, -1.375, 22.715], [-0.248, 2.407, 22.736], [-5.632, 2.258, 22.75], [-2.893, 6.141, 22.68], [-8.396, -1.381, 22.684], [-2.938, 2.259, 22.698], [-8.317, 2.268, 22.766], [-4.258, 4.206, 23.89], [-9.752, -3.324, 23.891], [-4.266, 0.434, 24.116], [-9.708, 0.44, 24.138], [-4.248, -1.449, 23.964], [-9.753, -1.448, 24.006], [-4.252, 2.329, 24.034], [-9.73, 2.328, 24.006]]}}, {"contact_face": "(100)", "contact_strains_percent": [1.5, 0.5], "area_angstrom2": 114.5, "formula": "Cd56O81Re24Se49", "electron_barrier_eV": 0.54, "hole_barrier_eV": 0.88, "interface_energy_J_per_m2": 0.21, "rough_electron_barrier_at_the_opposite_face_eV": 0.89, "depth_of_the_deepest_atom_whose_bonding_differs_from_the_bulks_angstrom": 4.2, "k_mesh": [4, 2, 1], "largest_force_eV_per_angstrom": 0.065, "relaxation_settled": true, "thickest_mixed_layer_angstrom": 1.1, "contact_atoms": 105, "contact_atoms_over_3.6_angstrom_from_the_semiconductors": 63, "structure_from_the_learned_potential": {"lattice_angstrom": [[0.0, 7.528, 0.0], [-15.211, -3.764, 0.0], [-5.666, 0.302, 38.414]], "species": ["O", "O", "O", "O", "O", "Re", "O", "O", "Re", "Re", "Re", "O", "O", "Re", "O", "O", "Re", "Re", "Re", "O", "O", "O", "O", "O", "O", "O", "O", "O", "O", "O", "O", "O", "Cd", "Cd", "Cd", "Cd", "Cd", "Cd", "O", "Se", "Se", "Se", "Se", "Se", "Se", "Se", "Cd", "Cd", "Cd", "Cd", "Cd", "Cd", "Cd", "Se", "Se", "Se", "Se", "Se", "Se", "Se", "Cd", "Cd", "Cd", "Cd", "Cd", "Cd", "Cd", "Se", "Se", "Se", "Se", "Se", "Se", "Se", "Cd", "Cd", "Cd", "Cd", "Cd", "Cd", "Cd", "Se", "Se", "Se", "Se", "Se", "Se", "Se", "Cd", "Cd", "Cd", "Cd", "Cd", "Cd", "Cd", "Se", "Se", "Se", "Se", "Se", "Se", "Se", "Cd", "Cd", "Cd", "Cd", "Cd", "Cd", "Cd", "Se", "Se", "Se", "Se", "Se", "Se", "Se", "Cd", "Cd", "Cd", "Cd", "Cd", "Cd", "Cd", "Se", "Se", "Se", "Se", "Se", "Se", "Se", "Cd", "Cd", "Cd", "Cd", "Cd", "Cd", "Cd", "Cd", "O", "O", "O", "O", "O", "O", "O", "O", "O", "O", "O", "O", "Re", "Re", "Re", "Re", "O", "Re", "Re", "Re", "O", "Re", "O", "O", "O", "O", "O", "O", "O", "O", "O", "O", "O", "O", "O", "O", "O", "O", "O", "O", "O", "O", "O", "O", "O", "O", "O", "O", "O", "O", "O", "O", "O", "O", "O", "O", "Re", "Re", "Re", "Re", "Re", "Re", "Re", "Re", "O", "O", "O", "O", "O", "O", "O", "O"], "cartesian_positions_angstrom": [[-5.556, -0.081, -14.762], [-3.632, 5.538, -14.643], [-3.627, 1.824, -14.593], [-1.76, -0.086, -14.669], [-13.133, 3.683, -14.436], [-1.771, 1.781, -14.466], [-11.219, -1.952, -14.382], [-11.223, 1.805, -14.388], [-9.32, -1.959, -14.38], [-9.348, 1.819, -14.376], [-1.754, 5.582, -14.456], [-9.329, 3.693, -14.407], [-13.155, -0.089, -14.302], [-13.112, -1.966, -14.351], [-7.424, 1.814, -14.357], [-7.416, 5.567, -14.358], [-13.148, 1.814, -14.333], [-5.517, 5.584, -14.399], [-5.548, 1.792, -14.389], [-15.082, 1.822, -14.335], [-9.318, -0.071, -14.225], [-15.08, -2.007, -14.288], [-5.533, 3.683, -14.206], [-1.745, 3.672, -14.163], [-5.27, 5.927, -12.679], [-5.297, 1.429, -12.675], [-13.134, 1.834, -12.538], [-2.049, 5.826, -12.61], [-13.14, -2.04, -12.515], [-2.0, 1.468, -12.586], [-9.27, 1.88, -12.465], [-9.265, -2.003, -12.464], [-3.636, -0.084, -12.008], [-15.15, -2.776, -11.697], [-8.944, -0.066, -11.581], [-1.895, 3.827, -11.625], [-13.298, -0.012, -11.429], [-8.898, 3.708, -11.331], [-0.041, 3.034, -10.953], [-6.715, 3.756, -9.645], [-10.828, 3.788, -9.464], [-4.32, -0.006, -9.416], [-15.193, 3.719, -9.296], [-8.536, 0.038, -9.09], [-2.52, 3.826, -9.078], [-12.801, 0.01, -8.905], [-15.3, -1.118, -8.644], [-10.646, -1.375, -8.371], [-12.982, 2.571, -8.429], [-6.372, -1.427, -8.468], [-8.732, 2.619, -8.331], [-2.193, 6.347, -8.395], [-4.65, 2.43, -8.454], [-15.211, -1.255, -5.757], [-10.865, -1.255, -5.757], [-13.038, 2.509, -5.757], [-6.519, -1.255, -5.757], [-8.692, 2.509, -5.757], [-2.173, 6.273, -5.757], [-4.346, 2.509, -5.757], [-13.038, 0.0, -4.877], [-8.692, 0.0, -4.877], [-10.865, 3.764, -4.877], [-4.346, 0.0, -4.877], [-6.519, 3.764, -4.877], [0.0, 0.0, -4.877], [-2.173, 3.764, -4.877], [-13.038, 0.0, -2.212], [-8.692, 0.0, -2.212], [-10.865, 3.764, -2.212], [-4.346, 0.0, -2.212], [-6.519, 3.764, -2.212], [0.0, 0.0, -2.212], [-2.173, 3.764, -2.212], [-15.211, -1.255, -1.332], [-10.865, -1.255, -1.332], [-13.038, 2.509, -1.332], [-6.519, -1.255, -1.332], [-8.692, 2.509, -1.332], [-2.173, 6.273, -1.332], [-4.346, 2.509, -1.332], [-15.211, -1.255, 1.332], [-10.865, -1.255, 1.332], [-13.038, 2.509, 1.332], [-6.519, -1.255, 1.332], [-8.692, 2.509, 1.332], [-2.173, 6.273, 1.332], [-4.346, 2.509, 1.332], [-13.038, 0.0, 2.212], [-8.692, 0.0, 2.212], [-10.865, 3.764, 2.212], [-4.346, 0.0, 2.212], [-6.519, 3.764, 2.212], [0.0, 0.0, 2.212], [-2.173, 3.764, 2.212], [-13.038, 0.0, 4.877], [-8.692, 0.0, 4.877], [-10.865, 3.764, 4.877], [-4.346, 0.0, 4.877], [-6.519, 3.764, 4.877], [0.0, 0.0, 4.877], [-2.173, 3.764, 4.877], [-15.211, -1.255, 5.757], [-10.865, -1.255, 5.757], [-13.038, 2.509, 5.757], [-6.519, -1.255, 5.757], [-8.692, 2.509, 5.757], [-2.173, 6.273, 5.757], [-4.346, 2.509, 5.757], [-15.175, -1.309, 8.437], [-10.866, -1.288, 8.417], [-13.028, 2.515, 8.404], [-6.54, -1.247, 8.41], [-8.683, 2.512, 8.402], [-2.183, 6.299, 8.435], [-4.318, 2.508, 8.416], [-2.12, 3.772, 9.184], [-13.015, 0.02, 9.268], [-4.384, 0.0, 9.301], [-8.722, 0.013, 9.289], [-6.501, 3.763, 9.259], [-15.188, 3.704, 9.366], [-10.842, 3.734, 9.347], [-8.771, 0.043, 11.936], [-12.997, -0.003, 11.927], [-2.092, 3.755, 11.902], [-4.513, 0.062, 11.968], [-6.562, 3.726, 11.893], [-15.204, 3.544, 12.041], [-11.005, 3.608, 11.968], [-15.028, -1.465, 12.538], [-10.847, -1.391, 12.576], [-6.65, -1.308, 12.68], [-2.365, 6.385, 12.76], [-4.384, 2.598, 12.768], [-8.8, 2.545, 12.907], [-13.143, 2.261, 13.335], [-1.65, 3.968, 14.626], [-3.254, 5.59, 14.725], [-7.491, 2.225, 14.667], [-11.351, 2.136, 14.699], [-15.045, 1.766, 14.762], [-3.399, 2.41, 14.741], [-7.394, -1.794, 14.691], [-15.221, -1.324, 14.768], [-11.165, -1.728, 14.719], [-14.999, -3.545, 16.371], [-3.569, 0.219, 16.373], [-5.482, 2.086, 16.446], [-5.446, 5.871, 16.447], [-7.391, 2.095, 16.438], [-7.402, -1.676, 16.456], [-11.185, -1.672, 16.48], [-11.186, 2.092, 16.489], [-13.116, -1.675, 16.498], [-3.59, 5.866, 16.55], [-14.977, 2.1, 16.577], [-3.594, 2.095, 16.557], [-9.314, 2.096, 16.496], [-14.983, -1.664, 16.578], [-11.189, 3.974, 16.632], [-13.111, 2.112, 16.578], [-7.388, 0.214, 16.402], [-7.374, 3.975, 16.656], [-9.282, -1.673, 16.565], [-11.197, 0.212, 16.491], [-1.654, 5.85, 16.666], [-1.694, 2.109, 16.68], [-3.605, 3.988, 16.776], [-14.978, 0.213, 16.859], [-11.192, 2.004, 18.401], [-14.972, 2.276, 18.455], [-3.601, 6.011, 18.415], [-7.344, -1.544, 18.369], [-11.213, -1.575, 18.392], [-14.966, -1.84, 18.438], [-3.636, 1.959, 18.424], [-7.389, 1.978, 18.362], [-9.284, 2.097, 20.27], [-13.091, 2.088, 20.278], [-1.684, 5.863, 20.306], [-5.48, 5.86, 20.259], [-9.283, -1.668, 20.251], [-13.095, -1.657, 20.27], [-1.689, 2.097, 20.297], [-5.49, 2.097, 20.254], [-11.181, 0.214, 20.383], [-15.0, 0.217, 20.187], [-3.582, 3.979, 20.199], [-7.387, 3.978, 20.098], [-11.189, 3.977, 20.127], [-14.988, -3.545, 20.444], [-3.587, 0.215, 20.402], [-7.381, 0.214, 20.372], [-11.189, 2.1, 20.264], [-14.983, 2.103, 20.305], [-3.579, 5.864, 20.304], [-7.373, -1.673, 20.227], [-11.191, -1.674, 20.257], [-14.992, -1.668, 20.304], [-3.595, 2.092, 20.299], [-7.383, 2.1, 20.219], [-11.23, 2.283, 22.113], [-14.981, 2.008, 22.186], [-3.613, 5.783, 22.174], [-7.33, -1.841, 22.106], [-11.245, -1.846, 22.102], [-14.98, -1.555, 22.179], [-3.619, 2.178, 22.177], [-7.323, 2.274, 22.11]]}, "structure_relaxed_in_r2scan": {"lattice_angstrom": [[0.0, 7.528, 0.0], [-15.211, -3.764, 0.0], [-5.678, 0.305, 38.437]], "species": ["O", "O", "O", "O", "O", "Re", "O", "O", "Re", "Re", "Re", "O", "O", "Re", "O", "O", "Re", "Re", "Re", "O", "O", "O", "O", "O", "O", "O", "O", "O", "O", "O", "O", "O", "Cd", "Cd", "Cd", "Cd", "Cd", "Cd", "O", "Se", "Se", "Se", "Se", "Se", "Se", "Se", "Cd", "Cd", "Cd", "Cd", "Cd", "Cd", "Cd", "Se", "Se", "Se", "Se", "Se", "Se", "Se", "Cd", "Cd", "Cd", "Cd", "Cd", "Cd", "Cd", "Se", "Se", "Se", "Se", "Se", "Se", "Se", "Cd", "Cd", "Cd", "Cd", "Cd", "Cd", "Cd", "Se", "Se", "Se", "Se", "Se", "Se", "Se", "Cd", "Cd", "Cd", "Cd", "Cd", "Cd", "Cd", "Se", "Se", "Se", "Se", "Se", "Se", "Se", "Cd", "Cd", "Cd", "Cd", "Cd", "Cd", "Cd", "Se", "Se", "Se", "Se", "Se", "Se", "Se", "Cd", "Cd", "Cd", "Cd", "Cd", "Cd", "Cd", "Se", "Se", "Se", "Se", "Se", "Se", "Se", "Cd", "Cd", "Cd", "Cd", "Cd", "Cd", "Cd", "Cd", "O", "O", "O", "O", "O", "O", "O", "O", "O", "O", "O", "O", "Re", "Re", "Re", "Re", "O", "Re", "Re", "Re", "O", "Re", "O", "O", "O", "O", "O", "O", "O", "O", "O", "O", "O", "O", "O", "O", "O", "O", "O", "O", "O", "O", "O", "O", "O", "O", "O", "O", "O", "O", "O", "O", "O", "O", "O", "O", "Re", "Re", "Re", "Re", "Re", "Re", "Re", "Re", "O", "O", "O", "O", "O", "O", "O", "O"], "cartesian_positions_angstrom": [[-5.566, -0.077, -14.767], [-3.635, 5.544, -14.661], [-3.618, 1.823, -14.614], [-1.76, -0.088, -14.651], [-13.137, 3.69, -14.428], [-1.769, 1.786, -14.509], [-11.22, -1.946, -14.379], [-11.224, 1.816, -14.382], [-9.327, -1.953, -14.399], [-9.368, 1.822, -14.394], [-1.751, 5.577, -14.478], [-9.338, 3.698, -14.395], [-13.151, -0.08, -14.319], [-13.119, -1.953, -14.377], [-7.412, 1.819, -14.38], [-7.409, 5.57, -14.379], [-13.157, 1.826, -14.354], [-5.518, 5.593, -14.407], [-5.558, 1.8, -14.397], [-15.089, 1.826, -14.355], [-9.328, -0.066, -14.263], [-15.089, -1.993, -14.347], [-5.534, 3.686, -14.213], [-1.742, 3.672, -14.216], [-5.256, 5.933, -12.701], [-5.27, 1.429, -12.701], [-13.156, 1.829, -12.556], [-2.058, 5.794, -12.622], [-13.185, -2.015, -12.542], [-1.988, 1.502, -12.591], [-9.231, 1.869, -12.478], [-9.236, -1.979, -12.478], [-3.56, -0.079, -12.0], [-15.165, -2.807, -11.685], [-8.892, -0.058, -11.582], [-1.925, 3.77, -11.635], [-13.348, -0.003, -11.43], [-8.891, 3.716, -11.37], [-0.061, 3.0, -10.947], [-6.703, 3.746, -9.65], [-10.809, 3.772, -9.469], [-4.333, -0.004, -9.437], [-15.188, 3.706, -9.279], [-8.536, 0.024, -9.081], [-2.524, 3.83, -9.08], [-12.808, 0.009, -8.917], [-15.309, -1.121, -8.648], [-10.663, -1.391, -8.367], [-12.962, 2.574, -8.416], [-6.372, -1.443, -8.457], [-8.715, 2.608, -8.327], [-2.207, 6.354, -8.388], [-4.641, 2.428, -8.44], [-15.211, -1.255, -5.757], [-10.865, -1.255, -5.757], [-13.038, 2.509, -5.757], [-6.519, -1.255, -5.757], [-8.692, 2.509, -5.757], [-2.173, 6.273, -5.757], [-4.346, 2.509, -5.757], [-13.038, 0.0, -4.877], [-8.692, 0.0, -4.877], [-10.865, 3.764, -4.877], [-4.346, 0.0, -4.877], [-6.519, 3.764, -4.877], [0.0, 0.0, -4.877], [-2.173, 3.764, -4.877], [-13.038, 0.0, -2.212], [-8.692, 0.0, -2.212], [-10.865, 3.764, -2.212], [-4.346, 0.0, -2.212], [-6.519, 3.764, -2.212], [0.0, 0.0, -2.212], [-2.173, 3.764, -2.212], [-15.211, -1.255, -1.332], [-10.865, -1.255, -1.332], [-13.038, 2.509, -1.332], [-6.519, -1.255, -1.332], [-8.692, 2.509, -1.332], [-2.173, 6.273, -1.332], [-4.346, 2.509, -1.332], [-15.211, -1.255, 1.332], [-10.865, -1.255, 1.332], [-13.038, 2.509, 1.332], [-6.519, -1.255, 1.332], [-8.692, 2.509, 1.332], [-2.173, 6.273, 1.332], [-4.346, 2.509, 1.332], [-13.038, 0.0, 2.212], [-8.692, 0.0, 2.212], [-10.865, 3.764, 2.212], [-4.346, 0.0, 2.212], [-6.519, 3.764, 2.212], [0.0, 0.0, 2.212], [-2.173, 3.764, 2.212], [-13.038, 0.0, 4.877], [-8.692, 0.0, 4.877], [-10.865, 3.764, 4.877], [-4.346, 0.0, 4.877], [-6.519, 3.764, 4.877], [0.0, 0.0, 4.877], [-2.173, 3.764, 4.877], [-15.211, -1.255, 5.757], [-10.865, -1.255, 5.757], [-13.038, 2.509, 5.757], [-6.519, -1.255, 5.757], [-8.692, 2.509, 5.757], [-2.173, 6.273, 5.757], [-4.346, 2.509, 5.757], [-15.179, -1.306, 8.442], [-10.87, -1.296, 8.422], [-13.031, 2.514, 8.408], [-6.537, -1.249, 8.411], [-8.683, 2.512, 8.407], [-2.184, 6.294, 8.434], [-4.308, 2.506, 8.417], [-2.122, 3.773, 9.209], [-13.017, 0.019, 9.263], [-4.381, -0.001, 9.294], [-8.722, 0.007, 9.275], [-6.494, 3.758, 9.242], [-15.194, 3.704, 9.353], [-10.848, 3.725, 9.354], [-8.767, 0.031, 11.925], [-12.993, -0.009, 11.927], [-2.077, 3.788, 11.926], [-4.498, 0.065, 11.961], [-6.506, 3.743, 11.883], [-15.214, 3.565, 12.034], [-10.991, 3.584, 11.984], [-15.049, -1.441, 12.549], [-10.849, -1.406, 12.565], [-6.633, -1.288, 12.694], [-2.351, 6.417, 12.825], [-4.348, 2.587, 12.785], [-8.726, 2.551, 12.83], [-13.192, 2.25, 13.331], [-1.662, 3.97, 14.692], [-3.242, 5.603, 14.738], [-7.54, 2.223, 14.682], [-11.417, 2.138, 14.745], [-15.024, 1.774, 14.781], [-3.382, 2.389, 14.746], [-7.375, -1.782, 14.698], [-15.215, -1.328, 14.788], [-11.182, -1.723, 14.731], [-14.981, -3.54, 16.368], [-3.575, 0.214, 16.374], [-5.474, 2.088, 16.434], [-5.437, 5.865, 16.454], [-7.359, 2.094, 16.444], [-7.406, -1.674, 16.467], [-11.175, -1.668, 16.488], [-11.166, 2.095, 16.505], [-13.113, -1.67, 16.51], [-3.602, 5.861, 16.571], [-14.972, 2.106, 16.596], [-3.574, 2.082, 16.57], [-9.328, 2.094, 16.516], [-14.967, -1.663, 16.592], [-11.182, 3.979, 16.646], [-13.12, 2.112, 16.627], [-7.379, 0.216, 16.392], [-7.37, 3.976, 16.626], [-9.285, -1.669, 16.558], [-11.187, 0.212, 16.5], [-1.641, 5.862, 16.669], [-1.691, 2.091, 16.691], [-3.587, 3.985, 16.756], [-14.984, 0.213, 16.849], [-11.211, 1.992, 18.416], [-14.988, 2.273, 18.454], [-3.595, 6.002, 18.404], [-7.342, -1.551, 18.342], [-11.218, -1.566, 18.401], [-14.972, -1.835, 18.425], [-3.643, 1.963, 18.409], [-7.385, 1.985, 18.327], [-9.284, 2.1, 20.256], [-13.105, 2.096, 20.305], [-1.691, 5.867, 20.332], [-5.486, 5.862, 20.264], [-9.28, -1.668, 20.25], [-13.109, -1.657, 20.284], [-1.698, 2.098, 20.308], [-5.499, 2.102, 20.255], [-11.192, 0.216, 20.403], [-15.011, 0.222, 20.21], [-3.59, 3.982, 20.222], [-7.385, 3.981, 20.096], [-11.2, 3.98, 20.125], [-15.005, -3.54, 20.432], [-3.593, 0.218, 20.4], [-7.386, 0.217, 20.338], [-11.203, 2.102, 20.278], [-14.993, 2.109, 20.318], [-3.579, 5.866, 20.317], [-7.376, -1.669, 20.23], [-11.202, -1.672, 20.268], [-15.005, -1.664, 20.315], [-3.605, 2.095, 20.304], [-7.396, 2.102, 20.213], [-11.221, 2.292, 22.119], [-14.996, 2.035, 22.214], [-3.627, 5.801, 22.209], [-7.346, -1.816, 22.116], [-11.246, -1.85, 22.105], [-14.997, -1.573, 22.205], [-3.619, 2.172, 22.205], [-7.344, 2.25, 22.105]]}}, {"contact_face": "(100)", "contact_strains_percent": [0.5, -3.3], "area_angstrom2": 81.8, "formula": "Cd40O60Re18Se35", "electron_barrier_eV": 0.33, "hole_barrier_eV": 1.08, "interface_energy_J_per_m2": 0.07, "rough_electron_barrier_at_the_opposite_face_eV": 0.46, "k_mesh": [4, 4, 1], "largest_force_eV_per_angstrom": 0.114, "relaxation_settled": true, "thickest_mixed_layer_angstrom": 0.0, "contact_atoms": 78, "contact_atoms_over_3.6_angstrom_from_the_semiconductors": 42, "structure_from_the_learned_potential": {"lattice_angstrom": [[0.0, 7.528, 0.0], [-10.865, -3.764, 0.0], [-4.526, -3.561, 38.32]], "species": ["O", "O", "O", "O", "O", "O", "O", "Re", "Re", "Re", "Re", "Re", "Re", "O", "O", "O", "O", "O", "O", "O", "O", "O", "O", "O", "Cd", "Cd", "Cd", "Cd", "Se", "Se", "Se", "Se", "Se", "Cd", "Cd", "Cd", "Cd", "Cd", "Se", "Se", "Se", "Se", "Se", "Cd", "Cd", "Cd", "Cd", "Cd", "Se", "Se", "Se", "Se", "Se", "Cd", "Cd", "Cd", "Cd", "Cd", "Se", "Se", "Se", "Se", "Se", "Cd", "Cd", "Cd", "Cd", "Cd", "Se", "Se", "Se", "Se", "Se", "Cd", "Cd", "Cd", "Cd", "Cd", "Se", "Se", "Se", "Se", "Se", "Cd", "Cd", "Cd", "Cd", "Cd", "Se", "Se", "Se", "Se", "Se", "Cd", "Cd", "Cd", "Cd", "Cd", "Cd", "O", "O", "O", "O", "O", "O", "O", "O", "O", "Re", "Re", "O", "O", "Re", "Re", "Re", "Re", "O", "O", "O", "O", "O", "O", "O", "O", "O", "O", "O", "O", "O", "O", "O", "O", "O", "O", "O", "O", "O", "O", "O", "O", "O", "Re", "Re", "Re", "Re", "Re", "Re", "O", "O", "O", "O", "O", "O"], "cartesian_positions_angstrom": [[-10.567, 0.049, -14.775], [-1.854, 5.447, -14.569], [-1.839, 2.294, -14.341], [-9.138, 2.255, -14.246], [-9.136, -2.166, -14.446], [-7.574, 0.021, -14.296], [-3.924, 3.819, -14.319], [-3.674, 1.945, -14.275], [-3.685, 5.678, -14.29], [-0.082, 5.837, -14.312], [-7.322, 1.895, -14.214], [-7.304, -1.85, -14.21], [-0.021, 2.1, -14.331], [-3.444, 0.051, -14.157], [-5.493, 1.677, -14.153], [-5.492, -1.595, -14.002], [-7.046, 3.793, -14.027], [-0.371, 0.061, -13.981], [-0.123, 5.143, -12.613], [0.05, 2.443, -12.541], [-3.288, 5.573, -12.436], [-3.41, 2.042, -12.386], [-7.548, 1.769, -12.335], [-7.657, -1.756, -12.363], [-9.052, 0.066, -11.861], [-1.922, 3.791, -11.897], [-3.405, 0.036, -11.544], [-7.394, 3.786, -11.491], [-0.013, -0.003, -9.648], [-8.788, 0.018, -9.249], [-2.096, 3.764, -9.276], [-4.279, -0.036, -9.139], [-6.577, 3.743, -9.086], [-10.872, -1.451, -8.429], [-6.602, -1.21, -8.433], [-8.922, 2.544, -8.392], [-1.958, 6.288, -8.396], [-4.262, 2.523, -8.434], [-10.865, -1.255, -5.757], [-6.519, -1.255, -5.757], [-8.692, 2.509, -5.757], [-2.173, 6.273, -5.757], [-4.346, 2.509, -5.757], [-8.692, 0.0, -4.877], [-4.346, 0.0, -4.877], [-6.519, 3.764, -4.877], [0.0, 0.0, -4.877], [-2.173, 3.764, -4.877], [-8.692, 0.0, -2.212], [-4.346, 0.0, -2.212], [-6.519, 3.764, -2.212], [0.0, 0.0, -2.212], [-2.173, 3.764, -2.212], [-10.865, -1.255, -1.332], [-6.519, -1.255, -1.332], [-8.692, 2.509, -1.332], [-2.173, 6.273, -1.332], [-4.346, 2.509, -1.332], [-10.865, -1.255, 1.332], [-6.519, -1.255, 1.332], [-8.692, 2.509, 1.332], [-2.173, 6.273, 1.332], [-4.346, 2.509, 1.332], [-8.692, 0.0, 2.212], [-4.346, 0.0, 2.212], [-6.519, 3.764, 2.212], [0.0, 0.0, 2.212], [-2.173, 3.764, 2.212], [-8.692, 0.0, 4.877], [-4.346, 0.0, 4.877], [-6.519, 3.764, 4.877], [0.0, 0.0, 4.877], [-2.173, 3.764, 4.877], [-10.865, -1.255, 5.757], [-6.519, -1.255, 5.757], [-8.692, 2.509, 5.757], [-2.173, 6.273, 5.757], [-4.346, 2.509, 5.757], [-10.86, -1.233, 8.419], [-6.542, -1.242, 8.406], [-8.688, 2.467, 8.422], [-2.155, 6.293, 8.42], [-4.362, 2.462, 8.425], [-2.203, 3.77, 9.19], [-6.526, 3.78, 9.238], [-10.828, 3.784, 9.265], [-4.358, -0.059, 9.318], [-8.703, -0.022, 9.408], [-6.499, 3.745, 11.886], [-10.704, -3.657, 11.921], [-4.315, -0.211, 11.988], [-2.199, 3.768, 11.897], [-8.562, -0.148, 12.041], [-4.456, 2.297, 12.523], [-8.644, 2.395, 12.588], [-1.946, 6.407, 12.732], [-10.827, -1.167, 12.914], [-6.333, -1.502, 13.256], [-2.788, 4.054, 14.589], [-1.206, 2.359, 14.756], [-1.177, 5.652, 14.741], [-7.966, -1.759, 14.736], [-4.61, 5.563, 14.771], [-4.289, 2.412, 14.759], [-8.396, 2.268, 14.738], [-4.862, 0.258, 16.367], [-0.734, 0.248, 16.443], [-10.037, -1.387, 16.374], [-8.228, 2.126, 16.49], [-8.222, -1.653, 16.504], [-10.059, 1.873, 16.656], [-6.402, 2.398, 16.401], [-0.991, 5.912, 16.601], [-0.98, 2.12, 16.591], [-4.598, 2.143, 16.569], [-4.615, 5.931, 16.59], [-7.993, 0.261, 16.475], [-8.472, 4.029, 16.68], [-6.405, -1.868, 16.757], [-1.266, 4.013, 16.768], [-4.322, 4.013, 16.833], [-2.809, 6.199, 16.581], [-2.789, 1.837, 16.791], [-4.77, 1.958, 18.436], [-8.096, 2.092, 18.412], [-1.058, 6.025, 18.47], [-4.522, 6.106, 18.462], [-8.35, -1.514, 18.422], [-0.816, 2.041, 18.462], [-2.784, 1.863, 20.208], [-6.415, 2.404, 20.432], [-10.029, 1.866, 20.176], [-2.786, 6.134, 20.471], [-6.421, -1.878, 20.186], [-10.031, -1.337, 20.416], [-4.832, 0.247, 20.5], [-7.964, 0.273, 20.37], [-1.232, 4.013, 20.269], [-4.363, 4.008, 20.094], [-8.476, 4.035, 20.218], [-0.723, 0.248, 20.438], [-4.604, 2.108, 20.288], [-8.225, 2.165, 20.279], [-0.97, 5.894, 20.352], [-4.598, 5.862, 20.309], [-8.227, -1.597, 20.281], [-0.968, 2.132, 20.341], [-4.466, 2.412, 22.148], [-8.402, 2.226, 22.175], [-0.802, 5.795, 22.235], [-4.706, 5.629, 22.15], [-8.196, -1.701, 22.183], [-0.997, 2.202, 22.234]]}, "structure_relaxed_in_r2scan": {"lattice_angstrom": [[0.0, 7.528, 0.0], [-10.865, -3.764, 0.0], [-4.511, -3.54, 38.334]], "species": ["O", "O", "O", "O", "O", "O", "O", "Re", "Re", "Re", "Re", "Re", "Re", "O", "O", "O", "O", "O", "O", "O", "O", "O", "O", "O", "Cd", "Cd", "Cd", "Cd", "Se", "Se", "Se", "Se", "Se", "Cd", "Cd", "Cd", "Cd", "Cd", "Se", "Se", "Se", "Se", "Se", "Cd", "Cd", "Cd", "Cd", "Cd", "Se", "Se", "Se", "Se", "Se", "Cd", "Cd", "Cd", "Cd", "Cd", "Se", "Se", "Se", "Se", "Se", "Cd", "Cd", "Cd", "Cd", "Cd", "Se", "Se", "Se", "Se", "Se", "Cd", "Cd", "Cd", "Cd", "Cd", "Se", "Se", "Se", "Se", "Se", "Cd", "Cd", "Cd", "Cd", "Cd", "Se", "Se", "Se", "Se", "Se", "Cd", "Cd", "Cd", "Cd", "Cd", "Cd", "O", "O", "O", "O", "O", "O", "O", "O", "O", "Re", "Re", "O", "O", "Re", "Re", "Re", "Re", "O", "O", "O", "O", "O", "O", "O", "O", "O", "O", "O", "O", "O", "O", "O", "O", "O", "O", "O", "O", "O", "O", "O", "O", "O", "Re", "Re", "Re", "Re", "Re", "Re", "O", "O", "O", "O", "O", "O"], "cartesian_positions_angstrom": [[-10.529, 0.069, -14.802], [-1.84, 5.408, -14.599], [-1.837, 2.324, -14.37], [-9.148, 2.301, -14.286], [-9.159, -2.187, -14.453], [-7.602, 0.013, -14.273], [-3.936, 3.806, -14.291], [-3.678, 1.923, -14.284], [-3.686, 5.662, -14.309], [-0.088, 5.897, -14.336], [-7.319, 1.887, -14.24], [-7.301, -1.871, -14.232], [-0.02, 2.155, -14.386], [-3.418, 0.035, -14.198], [-5.493, 1.654, -14.137], [-5.489, -1.594, -13.998], [-7.042, 3.785, -14.083], [-0.422, 0.076, -13.976], [-0.112, 5.181, -12.65], [0.024, 2.476, -12.575], [-3.241, 5.58, -12.456], [-3.371, 2.002, -12.401], [-7.585, 1.788, -12.358], [-7.684, -1.797, -12.382], [-9.067, 0.058, -11.886], [-1.909, 3.779, -11.931], [-3.341, 0.015, -11.541], [-7.469, 3.772, -11.464], [-0.004, -0.008, -9.638], [-8.772, 0.01, -9.267], [-2.096, 3.762, -9.293], [-4.271, -0.031, -9.143], [-6.574, 3.743, -9.078], [-10.869, -1.444, -8.427], [-6.577, -1.206, -8.436], [-8.913, 2.527, -8.384], [-1.962, 6.276, -8.39], [-4.263, 2.526, -8.436], [-10.865, -1.255, -5.757], [-6.519, -1.255, -5.757], [-8.692, 2.509, -5.757], [-2.173, 6.273, -5.757], [-4.346, 2.509, -5.757], [-8.692, 0.0, -4.877], [-4.346, 0.0, -4.877], [-6.519, 3.764, -4.877], [0.0, 0.0, -4.877], [-2.173, 3.764, -4.877], [-8.692, 0.0, -2.212], [-4.346, 0.0, -2.212], [-6.519, 3.764, -2.212], [0.0, 0.0, -2.212], [-2.173, 3.764, -2.212], [-10.865, -1.255, -1.332], [-6.519, -1.255, -1.332], [-8.692, 2.509, -1.332], [-2.173, 6.273, -1.332], [-4.346, 2.509, -1.332], [-10.865, -1.255, 1.332], [-6.519, -1.255, 1.332], [-8.692, 2.509, 1.332], [-2.173, 6.273, 1.332], [-4.346, 2.509, 1.332], [-8.692, 0.0, 2.212], [-4.346, 0.0, 2.212], [-6.519, 3.764, 2.212], [0.0, 0.0, 2.212], [-2.173, 3.764, 2.212], [-8.692, 0.0, 4.877], [-4.346, 0.0, 4.877], [-6.519, 3.764, 4.877], [0.0, 0.0, 4.877], [-2.173, 3.764, 4.877], [-10.865, -1.255, 5.757], [-6.519, -1.255, 5.757], [-8.692, 2.509, 5.757], [-2.173, 6.273, 5.757], [-4.346, 2.509, 5.757], [-10.862, -1.232, 8.42], [-6.55, -1.24, 8.405], [-8.691, 2.467, 8.425], [-2.152, 6.29, 8.416], [-4.358, 2.469, 8.424], [-2.198, 3.77, 9.211], [-6.53, 3.782, 9.238], [-10.831, 3.786, 9.268], [-4.359, -0.059, 9.297], [-8.705, -0.024, 9.421], [-6.503, 3.747, 11.885], [-10.722, -3.65, 11.927], [-4.314, -0.21, 11.958], [-2.213, 3.787, 11.917], [-8.578, -0.141, 12.057], [-4.462, 2.292, 12.529], [-8.653, 2.413, 12.611], [-1.967, 6.421, 12.765], [-10.849, -1.164, 12.92], [-6.324, -1.497, 13.259], [-2.821, 4.063, 14.632], [-1.212, 2.351, 14.774], [-1.182, 5.66, 14.763], [-7.917, -1.757, 14.786], [-4.619, 5.595, 14.76], [-4.293, 2.384, 14.747], [-8.382, 2.263, 14.765], [-4.926, 0.261, 16.354], [-0.692, 0.243, 16.439], [-10.031, -1.353, 16.365], [-8.226, 2.022, 16.509], [-8.243, -1.753, 16.538], [-10.065, 1.795, 16.654], [-6.404, 2.437, 16.414], [-0.992, 5.923, 16.613], [-0.989, 2.129, 16.603], [-4.608, 2.156, 16.568], [-4.631, 5.96, 16.582], [-7.928, 0.237, 16.475], [-8.541, 4.0, 16.679], [-6.392, -1.957, 16.796], [-1.309, 4.007, 16.764], [-4.274, 4.011, 16.782], [-2.824, 6.254, 16.581], [-2.797, 1.776, 16.786], [-4.766, 1.966, 18.417], [-8.105, 2.084, 18.388], [-1.056, 6.02, 18.449], [-4.51, 6.123, 18.447], [-8.351, -1.523, 18.398], [-0.812, 2.046, 18.437], [-2.783, 1.902, 20.206], [-6.405, 2.386, 20.427], [-10.025, 1.925, 20.193], [-2.787, 6.111, 20.469], [-6.411, -1.843, 20.188], [-10.021, -1.379, 20.409], [-4.8, 0.255, 20.491], [-7.998, 0.285, 20.355], [-1.182, 4.019, 20.287], [-4.38, 4.017, 20.095], [-8.432, 4.047, 20.229], [-0.761, 0.256, 20.423], [-4.597, 2.112, 20.279], [-8.224, 2.184, 20.286], [-0.966, 5.902, 20.361], [-4.588, 5.864, 20.286], [-8.218, -1.577, 20.298], [-0.96, 2.136, 20.345], [-4.469, 2.46, 22.161], [-8.393, 2.206, 22.194], [-0.791, 5.828, 22.261], [-4.712, 5.653, 22.165], [-8.2, -1.671, 22.206], [-0.973, 2.189, 22.255]]}}, {"contact_face": "(100)", "contact_strains_percent": [4.2, -4.1], "area_angstrom2": 98.1, "formula": "Cd49O71Re21Se42", "electron_barrier_eV": 0.62, "hole_barrier_eV": 0.8, "interface_energy_J_per_m2": 0.17, "rough_electron_barrier_at_the_opposite_face_eV": 0.57, "depth_of_the_deepest_atom_whose_bonding_differs_from_the_bulks_angstrom": 4.2, "k_mesh": [4, 2, 1], "largest_force_eV_per_angstrom": 0.096, "relaxation_settled": true, "thickest_mixed_layer_angstrom": 1.0, "contact_atoms": 92, "contact_atoms_over_3.6_angstrom_from_the_semiconductors": 53, "structure_from_the_learned_potential": {"lattice_angstrom": [[-8.692, 0.0, 0.0], [2.173, -11.292, 0.0], [-1.458, 2.14, 38.363]], "species": ["O", "O", "O", "O", "O", "Re", "O", "Re", "O", "Re", "Re", "Re", "O", "Re", "O", "O", "Re", "O", "O", "O", "O", "O", "O", "O", "O", "O", "O", "O", "Cd", "Cd", "Cd", "Cd", "Cd", "Cd", "O", "Se", "Se", "Se", "Se", "Se", "Se", "Cd", "Cd", "Cd", "Cd", "Cd", "Cd", "Se", "Se", "Se", "Se", "Se", "Se", "Cd", "Cd", "Cd", "Cd", "Cd", "Cd", "Se", "Se", "Se", "Se", "Se", "Se", "Cd", "Cd", "Cd", "Cd", "Cd", "Cd", "Se", "Se", "Se", "Se", "Se", "Se", "Cd", "Cd", "Cd", "Cd", "Cd", "Cd", "Se", "Se", "Se", "Se", "Se", "Se", "Cd", "Cd", "Cd", "Cd", "Cd", "Cd", "Se", "Se", "Se", "Se", "Se", "Se", "Cd", "Cd", "Cd", "Cd", "Cd", "Cd", "Se", "Se", "Se", "Se", "Se", "Se", "Cd", "Cd", "Cd", "Cd", "Cd", "Cd", "Cd", "O", "O", "O", "O", "O", "O", "O", "O", "Re", "O", "Re", "Re", "Re", "Re", "O", "O", "Re", "O", "O", "Re", "O", "O", "O", "O", "O", "O", "O", "O", "O", "O", "O", "O", "O", "O", "O", "O", "O", "O", "O", "O", "O", "O", "Re", "Re", "Re", "Re", "Re", "Re", "Re", "O", "O", "O", "O", "O", "O", "O", "O", "O", "O", "O", "O", "O", "O"], "cartesian_positions_angstrom": [[-4.262, -3.71, -14.645], [-0.796, -2.098, -14.6], [-7.67, -5.323, -14.555], [-1.588, -4.495, -14.498], [-3.159, -9.37, -14.479], [0.102, -3.705, -14.515], [-3.485, -1.305, -14.52], [-5.171, -2.127, -14.524], [-4.992, -6.125, -14.456], [-6.712, -6.895, -14.415], [-4.85, -10.175, -14.415], [-1.779, -0.515, -14.45], [-6.867, -2.94, -14.494], [-3.296, -5.313, -14.411], [-6.101, -0.504, -14.409], [-2.384, -6.922, -14.325], [-1.46, -8.564, -14.325], [-0.507, -10.197, -14.314], [0.298, -7.738, -14.201], [-6.582, -10.968, -14.236], [-5.756, -8.525, -14.193], [-3.318, -4.946, -12.636], [0.107, -3.692, -12.632], [-1.543, -8.6, -12.521], [-1.824, -0.955, -12.573], [-5.181, -2.29, -12.599], [-6.639, -6.483, -12.504], [-4.672, -10.251, -12.46], [-6.427, -4.214, -11.993], [-2.031, -3.156, -11.963], [-5.308, -0.3, -11.687], [-5.171, -8.116, -11.678], [1.903, -11.074, -11.596], [0.191, -7.65, -11.561], [-7.003, -9.058, -11.005], [-6.436, -3.808, -9.387], [-2.213, -3.707, -9.392], [-2.077, -11.243, -9.372], [-4.409, -7.538, -9.262], [-8.526, -0.244, -9.059], [-0.165, -7.312, -9.006], [-6.701, -8.881, -8.649], [-0.002, -4.779, -8.394], [-2.268, -8.742, -8.411], [-4.306, -5.053, -8.422], [-6.26, -1.366, -8.358], [-2.122, -1.302, -8.383], [-6.519, -8.782, -5.757], [0.0, -5.018, -5.757], [-2.173, -8.782, -5.757], [-4.346, -5.018, -5.757], [-6.519, -1.255, -5.757], [-2.173, -1.255, -5.757], [-4.346, -7.528, -4.877], [-6.519, -3.764, -4.877], [0.0, -7.528, -4.877], [-2.173, -3.764, -4.877], [-4.346, 0.0, -4.877], [0.0, 0.0, -4.877], [-4.346, -7.528, -2.212], [-6.519, -3.764, -2.212], [0.0, -7.528, -2.212], [-2.173, -3.764, -2.212], [-4.346, 0.0, -2.212], [0.0, 0.0, -2.212], [-6.519, -8.782, -1.332], [0.0, -5.018, -1.332], [-2.173, -8.782, -1.332], [-4.346, -5.018, -1.332], [-6.519, -1.255, -1.332], [-2.173, -1.255, -1.332], [-6.519, -8.782, 1.332], [0.0, -5.018, 1.332], [-2.173, -8.782, 1.332], [-4.346, -5.018, 1.332], [-6.519, -1.255, 1.332], [-2.173, -1.255, 1.332], [-4.346, -7.528, 2.212], [-6.519, -3.764, 2.212], [0.0, -7.528, 2.212], [-2.173, -3.764, 2.212], [-4.346, 0.0, 2.212], [0.0, 0.0, 2.212], [-4.346, -7.528, 4.877], [-6.519, -3.764, 4.877], [0.0, -7.528, 4.877], [-2.173, -3.764, 4.877], [-4.346, 0.0, 4.877], [0.0, 0.0, 4.877], [-6.519, -8.782, 5.757], [0.0, -5.018, 5.757], [-2.173, -8.782, 5.757], [-4.346, -5.018, 5.757], [-6.519, -1.255, 5.757], [-2.173, -1.255, 5.757], [-6.512, -8.785, 8.43], [0.054, -4.992, 8.411], [-2.178, -8.78, 8.401], [-4.366, -4.996, 8.425], [-6.561, -1.236, 8.41], [-2.148, -1.324, 8.403], [-4.326, -0.037, 9.143], [-4.336, -7.505, 9.293], [-0.005, -7.492, 9.244], [-2.145, -3.848, 9.332], [2.113, -11.285, 9.352], [-6.494, -3.696, 9.389], [-4.282, -0.074, 11.814], [0.004, -7.797, 11.872], [-4.241, -7.396, 11.958], [-8.48, -0.107, 11.975], [-2.239, -3.8, 11.972], [-6.602, -3.888, 12.026], [-6.316, -8.842, 12.555], [-2.282, -8.928, 12.788], [-0.077, -2.81, 13.175], [-0.998, -5.833, 13.189], [-5.759, -1.666, 13.197], [-4.325, -4.972, 13.247], [-2.112, -0.009, 13.244], [-0.975, -9.672, 14.522], [-2.782, -6.187, 14.579], [-4.713, -3.178, 14.581], [-1.316, -1.609, 14.564], [0.307, -4.735, 14.607], [-6.587, -0.097, 14.564], [-6.411, -8.087, 14.603], [-1.962, -8.011, 16.345], [-6.311, -8.014, 16.364], [-4.589, -7.208, 16.316], [-4.443, -11.244, 16.345], [-2.891, -6.397, 16.43], [-1.029, -9.625, 16.384], [0.512, -4.788, 16.435], [-6.48, -3.978, 16.382], [-7.247, -6.392, 16.401], [-4.758, -3.18, 16.434], [-0.097, -11.247, 16.386], [-5.359, -9.636, 16.4], [-1.342, -1.568, 16.431], [-3.848, -4.796, 16.489], [-2.738, -10.426, 16.376], [0.665, -8.824, 16.512], [-3.047, -2.377, 16.484], [-8.331, -0.756, 16.451], [-5.67, -1.572, 16.451], [-0.416, -3.167, 16.497], [-1.185, -5.607, 16.59], [-4.404, -11.238, 18.273], [-1.086, -9.64, 18.28], [-6.235, -7.964, 18.293], [-4.809, -3.196, 18.32], [-1.36, -1.536, 18.292], [-2.963, -6.481, 18.322], [0.587, -4.772, 18.326], [-8.326, -0.765, 20.113], [-2.738, -10.438, 20.194], [0.675, -8.824, 20.1], [-6.471, -3.99, 20.253], [-3.056, -2.376, 20.145], [-4.605, -7.218, 20.297], [-1.191, -5.605, 20.14], [-4.449, -11.242, 20.124], [-1.033, -9.628, 20.156], [-6.313, -8.018, 20.166], [-4.76, -3.187, 20.192], [-1.344, -1.568, 20.145], [-2.895, -6.411, 20.219], [0.52, -4.805, 20.192], [-5.388, -9.628, 20.134], [-1.969, -8.019, 20.194], [-7.238, -6.412, 20.178], [-5.69, -1.568, 20.2], [-0.108, -11.24, 20.175], [-3.823, -4.803, 20.176], [-0.413, -3.191, 20.183], [-4.515, -11.19, 21.991], [-0.994, -9.544, 22.052], [-6.423, -8.036, 22.092], [-4.702, -3.233, 22.05], [-1.331, -1.574, 21.991], [-2.814, -6.366, 22.117], [0.492, -4.916, 22.096]]}, "structure_relaxed_in_r2scan": {"lattice_angstrom": [[-8.692, 0.0, 0.0], [2.173, -11.292, 0.0], [-1.463, 2.138, 38.361]], "species": ["O", "O", "O", "O", "O", "Re", "O", "Re", "O", "Re", "Re", "Re", "O", "Re", "O", "O", "Re", "O", "O", "O", "O", "O", "O", "O", "O", "O", "O", "O", "Cd", "Cd", "Cd", "Cd", "Cd", "Cd", "O", "Se", "Se", "Se", "Se", "Se", "Se", "Cd", "Cd", "Cd", "Cd", "Cd", "Cd", "Se", "Se", "Se", "Se", "Se", "Se", "Cd", "Cd", "Cd", "Cd", "Cd", "Cd", "Se", "Se", "Se", "Se", "Se", "Se", "Cd", "Cd", "Cd", "Cd", "Cd", "Cd", "Se", "Se", "Se", "Se", "Se", "Se", "Cd", "Cd", "Cd", "Cd", "Cd", "Cd", "Se", "Se", "Se", "Se", "Se", "Se", "Cd", "Cd", "Cd", "Cd", "Cd", "Cd", "Se", "Se", "Se", "Se", "Se", "Se", "Cd", "Cd", "Cd", "Cd", "Cd", "Cd", "Se", "Se", "Se", "Se", "Se", "Se", "Cd", "Cd", "Cd", "Cd", "Cd", "Cd", "Cd", "O", "O", "O", "O", "O", "O", "O", "O", "Re", "O", "Re", "Re", "Re", "Re", "O", "O", "Re", "O", "O", "Re", "O", "O", "O", "O", "O", "O", "O", "O", "O", "O", "O", "O", "O", "O", "O", "O", "O", "O", "O", "O", "O", "O", "Re", "Re", "Re", "Re", "Re", "Re", "Re", "O", "O", "O", "O", "O", "O", "O", "O", "O", "O", "O", "O", "O", "O"], "cartesian_positions_angstrom": [[-4.273, -3.716, -14.632], [-0.805, -2.105, -14.603], [-7.668, -5.327, -14.564], [-1.584, -4.506, -14.504], [-3.162, -9.37, -14.457], [0.096, -3.708, -14.522], [-3.484, -1.312, -14.507], [-5.171, -2.137, -14.532], [-4.998, -6.127, -14.43], [-6.723, -6.905, -14.431], [-4.857, -10.182, -14.439], [-1.786, -0.51, -14.458], [-6.874, -2.941, -14.493], [-3.3, -5.33, -14.411], [-6.11, -0.504, -14.432], [-2.389, -6.932, -14.307], [-1.468, -8.565, -14.327], [-0.509, -10.206, -14.308], [0.301, -7.746, -14.225], [-6.578, -10.973, -14.27], [-5.761, -8.534, -14.191], [-3.295, -4.941, -12.642], [0.1, -3.693, -12.64], [-1.516, -8.61, -12.524], [-1.803, -0.949, -12.581], [-5.207, -2.276, -12.602], [-6.66, -6.479, -12.504], [-4.684, -10.272, -12.46], [-6.427, -4.21, -12.026], [-2.026, -3.142, -11.981], [-5.259, -0.266, -11.731], [-5.15, -8.106, -11.702], [1.913, -11.054, -11.586], [0.206, -7.627, -11.53], [-6.976, -9.032, -11.007], [-6.44, -3.812, -9.407], [-2.215, -3.713, -9.411], [-2.085, -11.254, -9.375], [-4.381, -7.529, -9.283], [-8.547, -0.238, -9.046], [-0.166, -7.317, -8.984], [-6.671, -8.86, -8.661], [-0.002, -4.772, -8.391], [-2.267, -8.762, -8.399], [-4.313, -5.051, -8.418], [-6.28, -1.366, -8.362], [-2.141, -1.312, -8.378], [-6.519, -8.782, -5.757], [0.0, -5.018, -5.757], [-2.173, -8.782, -5.757], [-4.346, -5.018, -5.757], [-6.519, -1.255, -5.757], [-2.173, -1.255, -5.757], [-4.346, -7.528, -4.877], [-6.519, -3.764, -4.877], [0.0, -7.528, -4.877], [-2.173, -3.764, -4.877], [-4.346, 0.0, -4.877], [0.0, 0.0, -4.877], [-4.346, -7.528, -2.212], [-6.519, -3.764, -2.212], [0.0, -7.528, -2.212], [-2.173, -3.764, -2.212], [-4.346, 0.0, -2.212], [0.0, 0.0, -2.212], [-6.519, -8.782, -1.332], [0.0, -5.018, -1.332], [-2.173, -8.782, -1.332], [-4.346, -5.018, -1.332], [-6.519, -1.255, -1.332], [-2.173, -1.255, -1.332], [-6.519, -8.782, 1.332], [0.0, -5.018, 1.332], [-2.173, -8.782, 1.332], [-4.346, -5.018, 1.332], [-6.519, -1.255, 1.332], [-2.173, -1.255, 1.332], [-4.346, -7.528, 2.212], [-6.519, -3.764, 2.212], [0.0, -7.528, 2.212], [-2.173, -3.764, 2.212], [-4.346, 0.0, 2.212], [0.0, 0.0, 2.212], [-4.346, -7.528, 4.877], [-6.519, -3.764, 4.877], [0.0, -7.528, 4.877], [-2.173, -3.764, 4.877], [-4.346, 0.0, 4.877], [0.0, 0.0, 4.877], [-6.519, -8.782, 5.757], [0.0, -5.018, 5.757], [-2.173, -8.782, 5.757], [-4.346, -5.018, 5.757], [-6.519, -1.255, 5.757], [-2.173, -1.255, 5.757], [-6.513, -8.787, 8.434], [0.053, -4.992, 8.414], [-2.178, -8.786, 8.401], [-4.37, -4.996, 8.426], [-6.562, -1.237, 8.413], [-2.145, -1.328, 8.407], [-4.323, -0.046, 9.136], [-4.335, -7.506, 9.28], [-0.009, -7.493, 9.233], [-2.15, -3.853, 9.332], [2.115, -11.29, 9.355], [-6.497, -3.698, 9.39], [-4.282, -0.073, 11.807], [-0.017, -7.797, 11.868], [-4.235, -7.39, 11.954], [-8.486, -0.086, 11.985], [-2.232, -3.807, 11.97], [-6.608, -3.883, 12.036], [-6.334, -8.806, 12.542], [-2.302, -8.94, 12.811], [-0.08, -2.789, 13.164], [-1.003, -5.837, 13.205], [-5.734, -1.675, 13.202], [-4.323, -4.965, 13.262], [-2.116, -0.016, 13.245], [-0.98, -9.693, 14.53], [-2.782, -6.172, 14.595], [-4.714, -3.176, 14.592], [-1.318, -1.611, 14.563], [0.298, -4.737, 14.621], [-6.557, -0.118, 14.582], [-6.403, -8.083, 14.612], [-1.958, -8.006, 16.33], [-6.306, -8.008, 16.375], [-4.587, -7.2, 16.32], [-4.445, -11.236, 16.362], [-2.889, -6.393, 16.446], [-1.028, -9.62, 16.391], [0.52, -4.785, 16.44], [-6.487, -3.972, 16.378], [-7.247, -6.388, 16.396], [-4.752, -3.169, 16.45], [-0.094, -11.245, 16.393], [-5.357, -9.636, 16.383], [-1.34, -1.564, 16.433], [-3.846, -4.788, 16.494], [-2.733, -10.423, 16.385], [0.661, -8.819, 16.489], [-3.047, -2.372, 16.473], [-8.33, -0.753, 16.436], [-5.66, -1.571, 16.465], [-0.418, -3.162, 16.495], [-1.188, -5.601, 16.59], [-4.415, -11.238, 18.248], [-1.081, -9.626, 18.261], [-6.244, -7.976, 18.262], [-4.802, -3.205, 18.308], [-1.36, -1.54, 18.274], [-2.955, -6.483, 18.305], [0.58, -4.772, 18.304], [-8.327, -0.764, 20.111], [-2.739, -10.44, 20.175], [0.673, -8.825, 20.107], [-6.469, -3.99, 20.243], [-3.056, -2.375, 20.152], [-4.604, -7.217, 20.272], [-1.191, -5.606, 20.157], [-4.451, -11.247, 20.122], [-1.035, -9.633, 20.153], [-6.311, -8.021, 20.164], [-4.758, -3.184, 20.199], [-1.342, -1.568, 20.139], [-2.893, -6.41, 20.228], [0.523, -4.799, 20.189], [-5.39, -9.63, 20.132], [-1.968, -8.02, 20.204], [-7.238, -6.411, 20.166], [-5.69, -1.57, 20.197], [-0.105, -11.242, 20.165], [-3.82, -4.801, 20.193], [-0.411, -3.189, 20.176], [-4.513, -11.191, 22.005], [-1.007, -9.561, 22.068], [-6.412, -8.02, 22.096], [-4.721, -3.247, 22.08], [-1.329, -1.579, 22.004], [-2.835, -6.384, 22.147], [0.508, -4.91, 22.108]]}}], "notes_on_the_results": {"notes": ["the search could add or remove atoms at the chemical potentials given, as if from a reservoir, and the interface energy includes what that gained; had the two crystals been their only source, with pure elements left over, the same cells would give 1.29 J/m², or less if those elements reacted in turn", "the calculated gap is 0.2 to 0.4 eV narrower than the measured one"]}, "run_times": ["structure search with the learned potential PET-MAD, 6 runs (117 to 210 atoms): 693 to 1,217 s each on 16 vCPUs (AMD EPYC, Intel Xeon).", "r²SCAN relaxation in our DFT code, 3 runs (153 to 183 atoms): 297 to 333 s each on 16 vCPUs (AMD EPYC).", "r²SCAN single point in our DFT code (162 atoms): 830 s on 60 vCPUs (Intel Xeon).", "r²SCAN relaxation in our DFT code (210 atoms): 365 s on 60 vCPUs (AMD EPYC).", "r²SCAN single point in our DFT code (210 atoms): 222 s on 60 vCPUs (Intel Xeon).", "r²SCAN single point in our DFT code, 2 runs (153 to 183 atoms): 246 to 353 s each on 16 vCPUs (AMD EPYC, Intel Xeon)."]}